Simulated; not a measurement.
{"series": "Reduction of Sn(IV) with n × chloride, at a net charge of 0, to Sn(II), with no proton", "what_changes": "the number of ligands, n", "about": "These values are gathered from the members' own records, and the series may have further members that aren't given here. A pair of members is compared in the methods that have both. The methods disagree on it if two put it in opposite orders, each by more than any stated margin, and it's otherwise too close to tell if one is within that margin. Signs are counted likewise. A percentage is null where the mean size is within the margin. Agreement between methods doesn't show that they're right.", "quantities": [{"quantity": "standard potential against the hydrogen electrode, in V, with no outer waters", "methods_and_checks": ["Single points in def2-TZVPD and SMD water, with any CCSD(T) in a local approximation (DLPNO) and near its basis limit, on B3LYP-D4's structures and vibrations of the lowest forms that a learned potential proposed, at 25 °C. Each species' form was chosen by ωB97M-V, allowing for outer waters, and so needn't be its lowest without them, or in another method. Against 76 potentials that were measured, or follow from measured constants, ωB97M-V's values with no outer waters were 0.47 V off on average (83% of their mean size), with a mean error of +0.43. The other methods' average misses were: PBE0-D3(BJ) 0.36, r²SCAN-D4 0.27, LC-ωPBE-D3(BJ) 0.44, CCSD(T) 0.29 (on 12). Between like-charged cases that differ only in the ion or the ligand, the 104 changes were off by 29% of their measured mean size, and 99% of the 83 of 0.2 V or more had the right sign. Within one oxidation state, the 46 changes were off by 18% of their measured mean size, and 100% of the 35 of 0.2 V or more had the right sign. The check of ωB97M-V, whose marks were 0.3 V, 50% and 85%, was missed."], "members": [{"member": "n = 2", "note": "[SnCl₂(OH)₂(H₂O)₂] + 2 e⁻ ⇌ [SnCl₂(OH)₂]²⁻ + 2 H₂O.", "ωB97M-V": -0.04, "PBE0-D3(BJ)": -0.15, "r²SCAN-D4": -0.22, "LC-ωPBE-D3(BJ)": -0.3, "CCSD(T)": -0.2}, {"member": "n = 3", "note": "[SnCl₃(OH)(H₂O)₂] + 2 e⁻ ⇌ [SnCl₃(OH)]²⁻ + 2 H₂O. Its record lists a doubt.", "ωB97M-V": 0.1, "PBE0-D3(BJ)": 0.0, "r²SCAN-D4": -0.08, "LC-ωPBE-D3(BJ)": -0.18, "CCSD(T)": -0.06}, {"member": "n = 4", "note": "[SnCl₄(H₂O)₂] + 2 e⁻ ⇌ [SnCl₄]²⁻ + 2 H₂O. Its record lists a doubt.", "ωB97M-V": 0.27, "PBE0-D3(BJ)": 0.17, "r²SCAN-D4": 0.1, "LC-ωPBE-D3(BJ)": -0.02, "CCSD(T)": 0.11}], "agreement": {"margin": 0.05, "all methods": {"on_each_member's_sign": {"agree": 0, "disagree": 1, "too_close_to_tell": 2}, "on_each_pair's_order": {"agree": 3, "disagree": 0}}, "PBE0-D3(BJ) against ωB97M-V": {"on_each_member's_sign": {"agree": 1, "disagree": 0, "too_close_to_tell": 2}, "on_each_pair's_order": {"agree": 3, "disagree": 0}, "mean_difference": -0.103, "mean_absolute_difference_as_percent_of_the_mean_size": 75.6, "mean_absolute_difference_in_changes_between_members_as_percent_of_their_mean_size": 3.2}, "r²SCAN-D4 against ωB97M-V": {"on_each_member's_sign": {"agree": 1, "disagree": 1, "too_close_to_tell": 1}, "on_each_pair's_order": {"agree": 3, "disagree": 0}, "mean_difference": -0.177, "mean_absolute_difference_as_percent_of_the_mean_size": 129.3, "mean_absolute_difference_in_changes_between_members_as_percent_of_their_mean_size": 3.2}, "LC-ωPBE-D3(BJ) against ωB97M-V": {"on_each_member's_sign": {"agree": 0, "disagree": 1, "too_close_to_tell": 2}, "on_each_pair's_order": {"agree": 3, "disagree": 0}, "mean_difference": -0.277, "mean_absolute_difference_as_percent_of_the_mean_size": 202.4, "mean_absolute_difference_in_changes_between_members_as_percent_of_their_mean_size": 9.7}, "CCSD(T) against ωB97M-V": {"on_each_member's_sign": {"agree": 1, "disagree": 1, "too_close_to_tell": 1}, "on_each_pair's_order": {"agree": 3, "disagree": 0}, "mean_difference": -0.16, "mean_absolute_difference_as_percent_of_the_mean_size": 117.1, "mean_absolute_difference_in_changes_between_members_as_percent_of_their_mean_size": 0.0}}}, {"quantity": "standard potential against the hydrogen electrode, in V, with 12 outer waters", "methods_and_checks": ["Single points in def2-TZVPD and SMD water, with any CCSD(T) in a local approximation (DLPNO) and near its basis limit, on B3LYP-D4's structures and vibrations of the lowest forms that a learned potential proposed, at 25 °C. Any CCSD(T) has ωB97M-V's outer waters. All methods share their arrangements, which scatter by about 6 kJ/mol a solute, so small differences between members may be chance. Against 76 potentials that were measured, or follow from measured constants, ωB97M-V's values with 12 outer waters were 0.20 V off on average (34% of their mean size), with a mean error of +0.12. The other methods' average misses were: PBE0-D3(BJ) 0.19, r²SCAN-D4 0.31, CCSD(T) 0.08 (on 12). Between like-charged cases that differ only in the ion or the ligand, the 104 changes were off by 35% of their measured mean size, and 96% of the 83 of 0.2 V or more had the right sign. Within one oxidation state, the 46 changes were off by 14% of their measured mean size, and 100% of the 35 of 0.2 V or more had the right sign. The check of ωB97M-V, whose marks were 0.3 V, 50% and 85%, was passed."], "members": [{"member": "n = 3", "note": "[SnCl₃(OH)(H₂O)₂] + 2 e⁻ ⇌ [SnCl₃(OH)]²⁻ + 2 H₂O. Its record lists a doubt.", "ωB97M-V": -0.1, "PBE0-D3(BJ)": 0.04, "r²SCAN-D4": -0.1, "CCSD(T)": -0.16}, {"member": "n = 4", "note": "[SnCl₄(H₂O)₂] + 2 e⁻ ⇌ [SnCl₄]²⁻ + 2 H₂O. Its record lists a doubt.", "ωB97M-V": -0.01, "PBE0-D3(BJ)": 0.14, "r²SCAN-D4": -0.02, "CCSD(T)": -0.07}], "agreement": {"margin": 0.05, "all methods": {"on_each_member's_sign": {"agree": 0, "disagree": 1, "too_close_to_tell": 1}, "on_each_pair's_order": {"agree": 1, "disagree": 0}}, "PBE0-D3(BJ) against ωB97M-V": {"on_each_member's_sign": {"agree": 0, "disagree": 0, "too_close_to_tell": 2}, "on_each_pair's_order": {"agree": 1, "disagree": 0}, "mean_difference": 0.145, "mean_absolute_difference_as_percent_of_the_mean_size": 263.6, "mean_absolute_difference_in_changes_between_members_as_percent_of_their_mean_size": 11.1}, "r²SCAN-D4 against ωB97M-V": {"on_each_member's_sign": {"agree": 1, "disagree": 0, "too_close_to_tell": 1}, "on_each_pair's_order": {"agree": 1, "disagree": 0}, "mean_difference": -0.005, "mean_absolute_difference_as_percent_of_the_mean_size": 9.1, "mean_absolute_difference_in_changes_between_members_as_percent_of_their_mean_size": 11.1}, "CCSD(T) against ωB97M-V": {"on_each_member's_sign": {"agree": 1, "disagree": 0, "too_close_to_tell": 1}, "on_each_pair's_order": {"agree": 1, "disagree": 0}, "mean_difference": -0.06, "mean_absolute_difference_as_percent_of_the_mean_size": 109.1, "mean_absolute_difference_in_changes_between_members_as_percent_of_their_mean_size": 0.0}}}]}